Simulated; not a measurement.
{"formula": "ZrNiAs", "space_group": "P-6m2", "property": "Bader charges", "method": {"name": "r²SCAN, with Bader's analysis of the density", "program": "our DFT code", "known_error": "In our tests on over 100 crystals, our DFT code's and VASP's mean charges of an element differed by 0.01 e in the median, and by about 0.3 e at most, in perchlorates, where our DFT code's match a calculation with all the electrons."}, "notes": ["A Bader charge is not an oxidation state: in a salt it's usually smaller, and in an alloy it also counts how the atoms share the space.", "Our own script averages the atoms' charges, and gives any maximum of the density on a bond between two like atoms of a non-metal or metalloid to those atoms.", "Electrons between the atoms, as in an electride, count as an atom's unless the density has a maximum there."], "structure": {"cell": {"a": 3.892, "c": 3.652}, "sites": [["Zr", "1a", 0, 0, 0], ["Ni", "1d", "1/3", "2/3", 0.5], ["As", "1f", "2/3", "1/3", 0.5]], "relaxed_in": "r²SCAN", "starting_structure": "a calculated one from the Alexandria database"}, "values": {"mean_charges_e": {"Zr": 1.68, "Ni": -0.64, "As": -1.05}, "mean_basin_volumes_Å3": {"Zr": 14.1, "Ni": 14.4, "As": 19.4}}, "ground_state": {"method": "r²SCAN", "program": "our DFT code", "energy_above_hull_meV_per_atom": 0, "magnetic_order": "none"}, "run_times": {"this_property": ["Our DFT code, r²SCAN single point with Bader charges (3 atoms, 5,202 k-points): 29 s on 4 vCPUs (Intel Xeon)."]}}